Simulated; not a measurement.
{"formula": "Ba2GaSb2", "space_group": "Ibam", "property": "optical response and colour of a metal", "method": {"name": "r²SCAN+rVV10", "program": "dft", "known_error": "In our tests on 21 metals, its reflectance near 633 nm missed the measured one by 4 percentage points in the median, but by 19 to 28 in copper, TiN and AuAl₂, and in an earlier test by 38 in VN."}, "notes": ["The spectrum is that of independent particles, without local fields or spin–orbit coupling. The free electrons' damping isn't calculated, but taken as 0.1 eV. The transitions between bands are smeared by 0.1 eV, and their lifetimes, which would smooth peaks and dips, are left out.", "A reflectance is a flat surface's at normal incidence, and the colour is that of its mirror reflection in daylight. They and ε are means over polarisations. The film is free-standing and has that mean ε, and the sunlight is AM1.5G. The sphere is far smaller than the wavelength, and a value for a range is a mean over photon energy.", "The lowest plasmon is taken as the first energy at which ε₁ rises through zero with an ε₂ under 2, or under 5 if that zero is sharp. The strongest peak of energy loss can lie far higher. Over 8 eV ε₁ often grazes zero, so the plasmon can be many eV wide, and another zero could have counted. Its energy hasn't been tested against measurement."], "structure": {"cell": {"a": 7.193, "b": 14.219, "c": 7.082}, "sites": [["Ba", "8j", 0.2029, 0.3628, 0], ["Ga", "4a", 0, 0, 0.25], ["Sb", "8j", 0.2104, 0.1146, 0]], "relaxed_in": "r²SCAN+rVV10", "starting_structure": "a calculated one from the Alexandria database"}, "values": {"unscreened_plasma_energy_of_free_electrons_eV": 2.05, "least_unscreened_plasma_energy_over_polarisations_eV": 1.19, "polarisation_of_plasmon_and_onset": "along c", "lowest_plasmon_eV": 9.8, "interband_onset_eV": 0.35, "reflectance_percent": {"450 nm": 38, "550 nm": 37, "633 nm": 36, "650 nm": 35}, "permittivity_at_633_nm": {"ε1": 10, "ε2": 8.7}, "interband_ε2": {"0.5 eV": 6.2, "0.75 eV": 10, "1 eV": 10, "1.25 eV": 7.0, "1.5 eV": 6.6, "2 eV": 8.9, "3 eV": 11, "5 eV": 7.4}, "colour_CIELAB": {"L*": 67, "a*": -1, "b*": -1, "C*": 2}, "sunlight_absorbed_by_an_opaque_piece_percent": 64, "daylight_through_a_10_nm_film_percent": 38, "width_of_hyperbolic_range_eV": 0.19, "absorption_of_a_small_sphere_in_water_um2_per_um3": {"400 to 700 nm": 11, "700 to 1350 nm": 5.5}, "mean_interband_ε2_from_800_to_2500_nm": 8.5}, "ground_state": {"method": "r²SCAN+rVV10", "program": "dft", "energy_above_hull_meV_per_atom": 63, "magnetic_order": "none"}, "notes_on_the_results": {"notes": ["The free electrons' plasma energy is 2.05 eV (1.2 along a, 1.4 along b and 3.0 along c). The plasmon is given for light polarised along c, where the crystal conducts best. That polarisation's ε₁ first rises through zero at 0.77 eV, but with an ε₂ of 12 that is too damped to count as a plasmon. The lowest zero that is sharp, or has little loss, is the plasmon at 9.80 eV.", "Up to 8 eV, the mean ε₂ of the transitions between bands has local peaks of 9.9 at 1.0 eV and 12 at 3.5 eV. For light polarised along c, the ε₂ of the transitions between bands first reaches 1 at 0.35 eV. A clear window, in which it stays under 1 just above the plasmon, is looked for only where the plasmon lies under 5 eV.", "At 633 nm, depending on the polarisation, it reflects 35% along a, 34% along b and 37% along c, a contrast of 3 points.", "Between 0.5 and 5 eV, a small sphere of it in water absorbs with its most prominent peak at 1.16 eV, where its cross-section for each volume is 6.3 μm² per μm³ and ε is 4.6 + 7.9i for the polarisation that absorbs most. By 5 eV that cross-section has risen further, to 71. The sphere's plasmon needs ε₁ near −3.5 and a small ε₂.", "From 0.32 eV to 0.51 eV the crystal is hyperbolic: ε₁ is negative for one polarisation and positive for another, and in both larger in size than ε₂. The loss matters least at 0.37 eV, where ε is 8.4 + 3.3i along a, 10 + 9.4i along b and −44 + 18i along c. Its lower end is set by the positive ε₁, and just beyond it ε is 3.9 + 4.6i along a. Its upper end is set by the negative ε₁, and just beyond it ε is −12 + 13i along c."]}, "run_times": {"this_property": ["r²SCAN+rVV10 single point with independent-particle optics (10 atoms, 200 k-points, 100-point k-mesh for the optics, 180 bands, k·p interpolation between the k-points): 39 s on 16 vCPUs (AMD EPYC)."]}}